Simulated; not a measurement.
{"formula": "Gd3Fe5O12", "space_group": "Ia-3d", "property": "orbital make-up of the electronic states", "method": {"name": "r²SCAN+U (U = 2.5 eV on Fe), with Löwdin's projections of the states", "program": "our DFT code", "known_error": "In our tests on eleven compounds of Cr to Ni, VASP's U, which acts on other orbitals than our DFT code's, gave the d states 1 to 9 points more of the valence edge, in one made the lowest empty state another band's, and moved the d states' centre up by up to 0.4 eV and the anion's p down by up to 0.6 in the five where those were compared, while another choice of orbitals often changes a share by 10 to 60% of itself."}, "notes": ["Our DFT code projects the states on free atoms' orbitals, made orthogonal by Löwdin's method, and our own script averages over energy, so counts and shares are approximate.", "A shell's centre is the mean energy of the middle 80% of its filled states, over all its element's atoms, and its marks are the means around their 10% and 90% points. Its count includes its share of the bonds, so a formally empty shell has one too.", "What a shell has below the lowest energy that is counted, as in the 2s bands of N, O and F, is left out, so its count can be short.", "r²SCAN puts Gd's filled 4f states about 3 eV too high, and its empty ones too low.", "Energies are from the valence-band top, and states are counted down to −12 eV. A shell may have gaps between its marks, so its centre is a mean and needn't be a level. Weight in a distant band can pull a mark far out, and the centre too.", "The U lowers the filled states of the shell that it acts on and raises the empty ones, so these figures depend on its size.", "The shares of the highest filled and the lowest empty state are means over any states that are degenerate with them. Those within 0.3 eV can differ, since a flatter band nearby can outweigh that state.", "The rest of the states lies in shells that aren't named, such as most elements' outer s, or in no orbital, as between the atoms. Most metals' empty p shells aren't projected on, so their neighbours' counts and shares take in part of that weight.", "The d shell of Gd is wide enough to take in part of the neighbours' states, so its weight in the filled states can be too high.", "These states are calculated without spin–orbit coupling, which would split Gd 4f.", "The remaining notes are on the crystal's structure and ground state.", "In our tests on oxides, the gap in r²SCAN with a U missed measured ones by 0.5 eV on average, and was about as often too wide as too narrow.", "r²SCAN+U can choose the wrong magnetic order, or give one to a crystal that really has none."], "structure": {"cell": {"a": 12.48}, "sites": [["Gd", "24c", 0.125, 0, 0.25], ["Fe", "16a", 0, 0, 0], ["Fe", "24d", 0.375, 0, 0.25], ["O", "96h", 0.0278, 0.0556, 0.65]], "relaxed_in": "r²SCAN+U (U = 2.5 eV on Fe)", "starting_structure": "a measured one from the Crystallography Open Database"}, "values": {"filled_shells": {"Gd 5d": {"electrons_per_atom": 1.2, "centre_eV": -3.13, "lower_mark_eV": -5.5, "upper_mark_eV": -1.3}, "Gd 4f": {"electrons_per_atom": 7.1, "centre_eV": -2.72, "lower_mark_eV": -3.1, "upper_mark_eV": -2.1}, "Fe 3d": {"electrons_per_atom": 5.7, "centre_eV": -5.24, "lower_mark_eV": -6.5, "upper_mark_eV": -1.4}, "O 2p": {"electrons_per_atom": 5.1, "centre_eV": -2.54, "lower_mark_eV": -5.2, "upper_mark_eV": -0.7}}, "shares_within_0.3_eV_of_the_valence_band_top_percent": {"O 2p": 76, "Fe 3d": 19, "Gd 4f": 1, "Gd 5d": 1, "the rest": 3}, "shares_within_0.3_eV_of_the_conduction_band_bottom_percent": {"Fe 3d": 63, "Gd 5d": 29, "O 2p": 5, "the rest": 3}, "shares_of_the_highest_filled_state_percent": {"O 2p": 80, "Fe 3d": 17, "Gd 4f": 2, "the rest": 2}, "shares_of_the_lowest_empty_state_percent": {"Fe 3d": 62, "Gd 5d": 33, "O 2p": 2, "the rest": 3}, "other_spins_edge_below_the_valence_band_top_eV": 0.03, "other_spins_edge_above_the_conduction_band_bottom_eV": 0.71, "top_and_bottom_have_opposite_spins": true}, "ground_state": {"method": "r²SCAN+U", "program": "our DFT code", "energy_above_hull_meV_per_atom": 0, "magnetic_order": "ferrimagnetic"}, "run_times": {"this_property": ["Our DFT code, r²SCAN+U single point with density of states (80 atoms, 3×3×3 k-mesh, 7×7×7 k-mesh for the density of states, spin-polarised): 10 min on 16 vCPUs (Intel Xeon)."]}}